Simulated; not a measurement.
{"title": "First ligand exchange, on hydroxylated α-Al₂O₃(0001), with 15.3 bridging OH per nm²: SiF₄ binds at O–H and loses F as HF", "sort": "first ligand exchange", "process": "Steps of this sort occur in a precursor's half-cycle of atomic layer deposition. These molecules and this surface are one of many combinations that were calculated for comparison, and need not be a working process.", "equation": "O–H* + SiF₄ → O–SiF₃* + HF", "notation": "A star marks what is bound to the surface.", "surface": "hydroxylated α-Al₂O₃(0001), with 15.3 bridging OH per nm²", "molecules": ["SiF₄, silicon tetrafluoride", "HF, hydrogen fluoride"], "series": [{"series": "on several surfaces: SiF₄ binds at X–H and loses F as HF", "what_changes": "the surface", "here": "hydroxylated α-Al₂O₃(0001), with 15.3 bridging OH per nm²"}, {"series": "on hydroxylated α-Al₂O₃(0001), with 15.3 bridging OH per nm²: MF₄ binds at O–H and loses F as HF", "what_changes": "the central atom M", "here": "Si"}, {"series": "on hydroxylated α-Al₂O₃(0001), with 15.3 bridging OH per nm²: SiL₄ binds at O–H and loses L as HL", "what_changes": "the ligand L", "here": "F"}], "method": {"slab": "The slab was cut from the bulk crystal, with 4 Al–O₃–Al layers, of which the lowest is held. Each outer Al was replaced by three H. Its back is bare and relaxed. The cell has r²SCAN+rVV10's own lattice constants. For this record DFT relaxed all but the 35 held atoms of the slab's 154 (Al₄₉H₂₁O₈₄), in a periodic cell of 12.58 by 12.58 Å at 120° (1.37 nm²) that is 25 Å high. Any DFT that went into making the slab beforehand, as for its lattice constants, was done in our DFT code, another plane-wave PAW code.", "dft": "Plane-wave PAW DFT in VASP 6.6.1, with a cutoff of 500 eV, the Γ point alone, Gaussian smearing of 0.01 eV and a dipole correction. Each gas is one molecule in a box, at the same cutoff. The PAW datasets are VASP's Al, F_GW_new, H_GW, O_GW_new and Si, whose projectors are applied in real space on slabs. Structures were converged on r²SCAN+rVV10's own forces, to 0.03 eV/Å unless a doubt says otherwise, by our optimiser, in which a learned potential only chooses the next point. Each energy is then a single point from a fresh start, with its total moment held at a whole number. Where a closed shell on a slab had orbitals that polarise easily, or a narrow gap, a start with opposed moments was tried too, and a triplet if that won, if the gap was narrow or, in r²SCAN+rVV10, if one atom had filled and empty levels close together. A molecule with a small gap was tried at other total moments. Other methods began from r²SCAN+rVV10's moments, and on a slab kept an open shell's total. The lowest state is given, and that search can miss a lower one. The values in HSE06-D3(BJ), rev-vdW-DF2 and RPBE are such single points on r²SCAN+rVV10's structures, and not those methods' own minima or saddles. RPBE has no dispersion term, so can put a state that dispersion binds, as it does a large adsorbed molecule, far too high. Short launches in RPBE start each run, seed its spins, and print the charges of r²SCAN+rVV10's orbitals, which they then hold still. Their energies and forces, of which VASP can warn, aren't used.", "search": "Paths were searched with the potential PET-MAD (PET-MAD-S 1.6, learned from r²SCAN without spin), with D3(BJ) added. From 18 choices of reacting atoms it relaxed 204 poses with the bonds half made, tried to climb from 32 of them to saddles, and drove the bonds from 20 other starts, and found 30 paths, repeats included. The choices were of these sorts: at an OH bonded to two Al, with that group's own hydrogen; at an OH bonded to two Al, with the proton of a neighbour, an OH bonded to two Al. A second learned potential made 157 further searches for saddles and relaxed 200 poses of the adsorbed gas. 3 of the lowest paths were then tried in DFT. The record gives one that runs downhill from the gas if there is one, and otherwise the lowest, preferring those without side reactions. Each saddle has a negative curvature in DFT, and was followed down on both sides. A lower path, or another reaction altogether, may exist. Any barrier between the gas and the path's start wasn't searched for in DFT.", "zero_point_terms": "They are harmonic, from the vibrations of 13 atoms at and around the reacting bonds, with all the others held. Each is for r²SCAN+rVV10's own states, and needn't suit a method whose value is between others. DFT's are from central differences of 0.03 Å, which soften the turning of an X–H, so that a free H₂'s or HF's reads up to about 200i cm⁻¹. "}, "known_errors": ["This sort of step missed our check against measurements. Against 4 measured apparent activation energies, of silanes with silica's OH and of water with Al–CH₃, with zero-point terms added, r²SCAN+rVV10 was off by 0.27 eV on average (31% of their mean size), and too low in 2. On the same structures the error was 0.26 eV (30%) in HSE06-D3(BJ), 0.28 eV (33%) in rev-vdW-DF2, 0.48 eV (56%) in RPBE. Of 5 differences over 0.3 eV between those cases, r²SCAN+rVV10 had the right sign in 3, and was off by 0.45 eV (55%) on average. One reference was measured in supercritical CO₂, and one is our slope through two measured rates. No barrier of a metal precursor, or on a nitride, was checked. As a rough test of energies, one molecule's ligand exchanges in r²SCAN+rVV10 released this share of a whole cycle's measured heat, which includes the film's condensation: 72% for Al₂O₃. These checks, and any counts of repeated searches, are from calculations in our DFT code, another code. On our DFT code's structures for 81 cases, VASP's barriers and energies differed from that code's by a mean 0.016 eV in r²SCAN+rVV10 (1.4% of their mean size), by 0.009 eV or less in HSE06-D3(BJ) and RPBE (under 1%), and by 0.031 eV in rev-vdW-DF2 (3%). In the 38 quickest of 64 cases that were repeated whole, r²SCAN+rVV10's values differed by a median 0.013 eV (1%). But three of those searches ended with another path or site, and had values up to fourfold, or 1.5 eV, apart.", "In 97 random steps of this kind, searched with one potential, a second search with twice the tries found a path more than 0.1 eV lower, or one with no barrier, in 16, where barriers averaged 0.9 eV. Three slower ones hadn't ended, and neither search can find a mechanism that wasn't among its routes.", "In our DFT code, a finer k-mesh moved barriers and reaction energies by under 0.01 eV on average (under 1%), and by 0.17 eV at most.", "Energies are electronic ones, extrapolated to no smearing, with no zero-point, thermal or entropy terms and no spin–orbit coupling. They hold for this slab and coverage, and the slab's size wasn't varied for this case."], "doubts": ["Some of these results are doubtful; see the notes after them."], "reacting_bonds": {"site_and_mechanism": "at an OH bonded to two Al, with the proton of a neighbour, an OH bonded to two Al", "bonds_to_form": ["H144–F156", "Si155–O128"], "bonds_to_break": ["O124–H144", "Si155–F156"], "pairs_that_the_search_drew_together": ["H151–O124"], "bonds_free_to_break_or_stay": ["O128–H151"]}, "outcome": "Two saddles were found on the path. The path's largest rise is from intermediate 1 to the products apart.", "values": [{"quantity": "barrier", "definition": "The energy of saddle 2 less that of intermediate 1. It's the path's largest rise from a minimum to a later saddle. In RPBE, another of the path's saddles or minima gives a larger value, which is the one given.", "eV": {"r²SCAN+rVV10": 0.38, "HSE06-D3(BJ)": 0.38, "rev-vdW-DF2": 0.36, "RPBE": 0.39}, "agreement": "The slab's 3 methods with dispersion span 0.02 eV, or 5% of r²SCAN+rVV10's value.", "zero_point_term_to_add_eV": {"r²SCAN+rVV10": -0.06}}, {"quantity": "saddle's energy from the gas", "definition": "The energy of saddle 1 less that of the reactants apart. It's negative where the saddle lies below the gas's level.", "eV": {"r²SCAN+rVV10": -0.49, "HSE06-D3(BJ)": -0.41, "rev-vdW-DF2": -0.41, "RPBE": 0.72}, "agreement": "The slab's 3 methods with dispersion agree on the sign, and span 0.08 eV, or 16% of r²SCAN+rVV10's value. RPBE, without dispersion, has the opposite sign to r²SCAN+rVV10.", "zero_point_term_to_add_eV": {"r²SCAN+rVV10": -0.09}}, {"quantity": "reverse barrier, out of an earlier well", "definition": "The energy of saddle 1 less that of intermediate 1. It's the largest such rise on the way back from the path's end. In HSE06-D3(BJ) and RPBE, another of the path's saddles or minima gives a larger value, which is the one given. Intermediate 1 comes before the step's own change is complete, and from the path's end back to it the largest rise is only 0.32 eV in r²SCAN+rVV10.", "eV": {"r²SCAN+rVV10": 0.41, "HSE06-D3(BJ)": 0.46, "rev-vdW-DF2": 0.36, "RPBE": 0.54}, "agreement": "The slab's 3 methods with dispersion span 0.10 eV, or 24% of r²SCAN+rVV10's value.", "zero_point_term_to_add_eV": {"r²SCAN+rVV10": -0.11}}, {"quantity": "largest rise", "definition": "Each method's own largest rise from one state to a later one, between the reactants and the products, among the states that it calculated. In r²SCAN+rVV10 it's from intermediate 1 to the products apart.", "eV": {"r²SCAN+rVV10": 0.83, "HSE06-D3(BJ)": 0.71, "rev-vdW-DF2": 0.76, "RPBE": 0.72}, "agreement": "The slab's 3 methods with dispersion span 0.12 eV, or 14% of r²SCAN+rVV10's value.", "zero_point_term_to_add_eV": {"r²SCAN+rVV10": -0.1}}, {"quantity": "adsorption energy", "definition": "The energy of intermediate 1 less that of the reactants apart. It's negative where the gas binds. In that state O128–Si155 formed already, though none of the step's bonds has parted. The value includes a change of the surface's own, in which O128–H151 parted. Places near the reacting sites were searched, and DFT also began from the lowest pose of a separate search over the whole face.", "eV": {"r²SCAN+rVV10": -0.9, "HSE06-D3(BJ)": -0.84, "rev-vdW-DF2": -0.77, "RPBE": 0.41}, "agreement": "The slab's 3 methods with dispersion agree on the sign, and span 0.13 eV, or 14% of r²SCAN+rVV10's value. RPBE, without dispersion, has the opposite sign to r²SCAN+rVV10.", "zero_point_term_to_add_eV": {"r²SCAN+rVV10": 0.02}}, {"quantity": "reaction energy", "definition": "The energy of the products apart less that of the reactants apart. It's negative where the step releases energy. The surface after was relaxed from this path's end, and may not be in its lowest form.", "eV": {"r²SCAN+rVV10": -0.07, "HSE06-D3(BJ)": -0.17, "rev-vdW-DF2": -0.01, "RPBE": 0.57}, "agreement": "The slab's 3 methods with dispersion agree on the sign, and span 0.16 eV. RPBE, without dispersion, has the opposite sign to r²SCAN+rVV10.", "zero_point_term_to_add_eV": {"r²SCAN+rVV10": -0.08}}, {"quantity": "reaction energy to the lowest product found", "definition": "The same equation's energy, to the lowest product of a separate search over sites and conformers, which a learned potential proposed and DFT relaxed. No path to that product was calculated. This case's series take this value. Its route or site, before it relaxed: at an OH bonded to two Al, with the proton of a neighbour, an OH bonded to two Al. In it O114 is bonded to Si155, Al110 and Al100; O124 is bonded to H135, Al110 and Al103; H135 is bonded to O124; Si155 is bonded to O114, F158, F159 and F157.", "eV": {"r²SCAN+rVV10": -0.25, "HSE06-D3(BJ)": -0.34, "rev-vdW-DF2": -0.2, "RPBE": 0.37}, "agreement": "The slab's 3 methods with dispersion agree on the sign, and span 0.14 eV, or 56% of r²SCAN+rVV10's value. RPBE, without dispersion, has the opposite sign to r²SCAN+rVV10."}, {"quantity": "reaction energy before anything leaves", "definition": "The energy of the path's end less that of the reactants apart.", "eV": {"r²SCAN+rVV10": -0.85, "HSE06-D3(BJ)": -0.87, "rev-vdW-DF2": -0.73, "RPBE": 0.18}, "agreement": "The slab's 3 methods with dispersion agree on the sign, and span 0.14 eV, or 16% of r²SCAN+rVV10's value. RPBE, without dispersion, has the opposite sign to r²SCAN+rVV10.", "zero_point_term_to_add_eV": {"r²SCAN+rVV10": 0.0}}, {"quantity": "desorption energy of what leaves", "definition": "The energy of the products apart less that of the path's end. It includes the surface's relaxation afterwards, and no barrier to it was searched for.", "eV": {"r²SCAN+rVV10": 0.77, "HSE06-D3(BJ)": 0.71, "rev-vdW-DF2": 0.72, "RPBE": 0.39}, "agreement": "The slab's 3 methods with dispersion agree on the sign, and span 0.06 eV, or 8% of r²SCAN+rVV10's value. RPBE, without dispersion, has the same sign as r²SCAN+rVV10.", "zero_point_term_to_add_eV": {"r²SCAN+rVV10": -0.08}}], "rate_constants": {"about": "log₁₀ of rates in s⁻¹ over one saddle at one site, by harmonic transition-state theory. Each takes its method's energies, and r²SCAN+rVV10's quantum vibrations of the atoms that the zero-point terms cover, with those under 50 cm⁻¹ raised to that. The spread is that of the methods with dispersion. It isn't the whole error, since tunnelling, other paths, anharmonic motion and the other atoms' entropy are left out. None is given where a barrier is too low for the theory, or from a molecule that the method binds by under 3kT. They haven't been checked against measurements, and aren't rates of growth or etching.", "tables": [{"of": "From the gas over saddle 1. It's for a free site and an ideal gas at 1 Torr, and holds while adsorbed molecules mostly desorb again. None is given where they would mostly fill the site. The products lie above this saddle, so the whole step can be far slower.", "rates": [{"celsius": 400, "log10_per_second": {"r²SCAN+rVV10": null, "HSE06-D3(BJ)": 4.5, "rev-vdW-DF2": 4.5, "RPBE": -4.0}}]}, {"of": "From intermediate 1 over saddle 2. The molecule can desorb instead, so this doesn't rank gases by how readily they react. In RPBE another saddle or minimum gives a larger rise, so there the step is probably slower. The products lie above this saddle, so the whole step can be far slower.", "rates": [{"celsius": 100, "log10_per_second": {"r²SCAN+rVV10": 8.4, "HSE06-D3(BJ)": 8.4, "rev-vdW-DF2": 8.7, "RPBE": null}, "spread_in_decades": 0.3}, {"celsius": 200, "log10_per_second": {"r²SCAN+rVV10": 9.3, "HSE06-D3(BJ)": 9.3, "rev-vdW-DF2": 9.6, "RPBE": null}, "spread_in_decades": 0.3}, {"celsius": 300, "log10_per_second": {"r²SCAN+rVV10": 10.0, "HSE06-D3(BJ)": 9.9, "rev-vdW-DF2": 10.1, "RPBE": null}, "spread_in_decades": 0.2}, {"celsius": 400, "log10_per_second": {"r²SCAN+rVV10": 10.4, "HSE06-D3(BJ)": 10.4, "rev-vdW-DF2": 10.5, "RPBE": null}, "spread_in_decades": 0.1}]}, {"of": "Backwards from intermediate 1 over saddle 1. In HSE06-D3(BJ) and RPBE another saddle or minimum gives a larger rise, so there the step is probably slower.", "rates": [{"celsius": 100, "log10_per_second": {"r²SCAN+rVV10": 8.9, "HSE06-D3(BJ)": 8.6, "rev-vdW-DF2": 9.5, "RPBE": null}, "spread_in_decades": 0.9}, {"celsius": 200, "log10_per_second": {"r²SCAN+rVV10": 9.8, "HSE06-D3(BJ)": 9.6, "rev-vdW-DF2": 10.3, "RPBE": null}, "spread_in_decades": 0.7}, {"celsius": 300, "log10_per_second": {"r²SCAN+rVV10": 10.4, "HSE06-D3(BJ)": 10.2, "rev-vdW-DF2": 10.8, "RPBE": null}, "spread_in_decades": 0.6}, {"celsius": 400, "log10_per_second": {"r²SCAN+rVV10": 10.8, "HSE06-D3(BJ)": 10.7, "rev-vdW-DF2": 11.2, "RPBE": null}, "spread_in_decades": 0.5}]}]}, "notes": ["HSE06-D3(BJ)'s exact exchange is on VASP's coarser grid (PRECFOCK = Fast). "], "states": {"about": "All of these are r²SCAN+rVV10's, unless a key names another method. An atom's number is its place in the cell, and a bonded neighbour is any atom within about 1.3 times the sum of the covalent radii, which at a saddle can be a mere contact. Energies count from the surface before the step, with any arriving gas far away. An imaginary wavenumber is from DFT's curvature along a direction that the optimiser's model gave, so its size is roughly a lower limit. Stiff vibrations are the harmonic ones above 1300 cm⁻¹, of the atoms around the reacting bonds alone. A slab's gap and edges are those of the whole thin slab at its k-points, surface states and underside included, so they aren't the material's own. Where a molecule has no bound empty level, its LUMO is a state of its box. The dipole is the whole cell's, and is positive where its positive end is on top. Bader's charges are from VASP's smooth valence density, in basins that critic2 found, and in tests lay up to 0.23 e from those of our DFT code (about 6% of Si's, and 10% of H's). ", "in_order": [{"state": "the surface before the step", "is": "a minimum", "lengths_Å": {"O124–H144": 0.96, "H151–O124": 2.08, "O128–H151": 0.97}, "stiff_vibrations_per_cm": [3583, 3870], "bonded_neighbours_Å": {"O124": "H144 0.96, Al110 1.82, Al103 1.93", "O128": "H151 0.97, Al109 1.82, Al100 1.92", "H144": "O124 0.96", "H151": "O128 0.97"}, "bader_charges_e": {"O124": -1.47, "O128": -1.53, "H144": 0.63, "H151": 0.68}, "gap_eV": {"r²SCAN+rVV10": 4.97, "HSE06-D3(BJ)": 5.65}, "band_edges_from_the_vacuum_eV": {"r²SCAN+rVV10": {"highest_filled": -5.57, "lowest_empty": -0.6}, "HSE06-D3(BJ)": {"highest_filled": -6.32, "lowest_empty": -0.67}}, "dipole_e_Å": 0.85}, {"state": "the arriving gas", "is": "a molecule of SiF₄", "lengths_Å": {"Si155–F156": 1.56}, "bonded_neighbours_Å": {"Si155": "F159 1.56, F156 1.56, F158 1.56, F157 1.56", "F156": "Si155 1.56"}, "bader_charges_e": {"Si155": 3.3, "F156": -0.82}, "homo_lumo_gap_eV": {"r²SCAN+rVV10": 10.53, "HSE06-D3(BJ)": 11.53}}, {"state": "the adsorbed complex", "is": "a minimum off the path, the lowest that was found with the gas whole and none of the step's bonds parted, which may lie at another site", "energy_eV": -0.81, "lengths_Å": {"Si155–F156": 1.62, "Si155–O127": 1.72, "Si155–H150": 2.22}, "stiff_vibrations_per_cm": [3587, 3867], "bonded_neighbours_Å": {"O127": "H150 1.02, Si155 1.72, Al108 1.97", "H150": "O127 1.02", "Si155": "F157 1.62, F156 1.62, F158 1.67, F159 1.68, O127 1.72", "F156": "Si155 1.62"}, "bader_charges_e": {"O127": -1.56, "H150": 0.7, "Si155": 3.3, "F156": -0.84, "sum over the atoms from the gas": -0.08}, "gap_eV": {"r²SCAN+rVV10": 5.42, "HSE06-D3(BJ)": 6.24}, "dipole_e_Å": 0.02, "other_bonds_since_the_reactants": "O127–Si155 formed, and Al99–O127 parted"}, {"state": "the path's start", "is": "a minimum", "energy_eV": -0.73, "lengths_Å": {"H144–F156": 2.23, "Si155–O128": 1.73, "O124–H144": 0.96, "Si155–F156": 1.67, "H151–O124": 2.05, "O128–H151": 1.0}, "other_bonds_since_the_reactants": "Al100–O128 parted"}, {"state": "saddle 1", "is": "a saddle", "energy_eV": -0.49, "lengths_Å": {"H144–F156": 2.13, "Si155–O128": 1.7, "O124–H144": 0.97, "Si155–F156": 1.68, "H151–O124": 1.27, "O128–H151": 1.25}, "angles_deg": {"O124–H144–F156": 114, "Si155–F156–H144": 103, "F156–Si155–O128": 97, "H151–O128–Si155": 103}, "imaginary_wavenumber_per_cm": 920, "stiff_vibrations_per_cm": [1687, 3740], "bonded_neighbours_Å": {"O124": "H144 0.97, Al110 1.89, Al103 2.12", "O128": "H151 1.25, Si155 1.70, Al109 1.96, Al100 2.25", "H144": "O124 0.97", "H151": "O128 1.25", "Si155": "F157 1.64, F158 1.65, F159 1.66, F156 1.68, O128 1.70", "F156": "Si155 1.68"}, "bader_charges_e": {"O124": -1.43, "O128": -1.57, "H144": 0.68, "H151": 0.65, "Si155": 3.29, "F156": -0.85}, "gap_eV": {"r²SCAN+rVV10": 5.42, "HSE06-D3(BJ)": 6.24}, "dipole_e_Å": 0.03}, {"state": "intermediate 1", "is": "a minimum", "energy_eV": -0.9, "lengths_Å": {"H144–F156": 1.83, "Si155–O128": 1.64, "O124–H144": 0.98, "Si155–F156": 1.67, "H151–O124": 1.02, "O128–H151": 2.28}, "stiff_vibrations_per_cm": [1693, 2799, 3597], "bonded_neighbours_Å": {"O124": "H144 0.98, H151 1.02, Al110 1.95, Al103 2.10", "O128": "Si155 1.64, Al109 1.84, Al100 2.02", "H144": "O124 0.98", "H151": "O124 1.02", "Si155": "F159 1.64, F156 1.67, F157 1.68, F158 1.69, O128 1.64", "F156": "Si155 1.67"}, "bader_charges_e": {"O124": -1.46, "O128": -1.64, "H144": 0.72, "H151": 0.71, "Si155": 3.29, "F156": -0.85}, "gap_eV": {"r²SCAN+rVV10": 5.43, "HSE06-D3(BJ)": 6.25}, "dipole_e_Å": -0.03}, {"state": "saddle 2", "is": "a saddle", "energy_eV": -0.52, "lengths_Å": {"H144–F156": 1.09, "Si155–O128": 1.61, "O124–H144": 1.25, "Si155–F156": 2.24, "H151–O124": 0.99, "O128–H151": 2.3}, "angles_deg": {"O124–H144–F156": 162, "Si155–F156–H144": 107, "F156–Si155–O128": 92, "H151–O128–Si155": 100}, "stiff_vibrations_per_cm": [1542, 1564, 3364], "bonded_neighbours_Å": {"O124": "H151 0.99, H144 1.25, Al110 1.88, Al103 1.99", "O128": "Si155 1.61, Al109 1.87, Al100 2.11", "H144": "F156 1.09, O124 1.25", "H151": "O124 0.99", "Si155": "F157 1.59, F158 1.59, F159 1.62, F156 2.24, O128 1.61", "F156": "H144 1.09, Si155 2.24"}, "bader_charges_e": {"O124": -1.47, "O128": -1.64, "H144": 0.71, "H151": 0.69, "Si155": 3.27, "F156": -0.8}, "gap_eV": {"r²SCAN+rVV10": 5.42, "HSE06-D3(BJ)": 6.23}, "dipole_e_Å": 0.08}, {"state": "the path's end", "is": "a minimum", "energy_eV": -0.85, "lengths_Å": {"H144–F156": 0.98, "Si155–O128": 1.58, "O124–H144": 1.52, "Si155–F156": 4.13, "H151–O124": 0.98, "O128–H151": 2.32}, "stiff_vibrations_per_cm": [2917, 3503], "bonded_neighbours_Å": {"O124": "H151 0.98, Al110 1.84, Al103 1.96", "O128": "Si155 1.58, Al109 1.86, Al100 2.04", "H144": "F156 0.98", "H151": "O124 0.98", "Si155": "F157 1.57, F159 1.58, F158 1.60, O128 1.58", "F156": "H144 0.98"}, "bader_charges_e": {"O124": -1.5, "O128": -1.63, "H144": 0.77, "H151": 0.68, "Si155": 3.27, "F156": -0.83}, "gap_eV": {"r²SCAN+rVV10": 5.42, "HSE06-D3(BJ)": 6.24}, "dipole_e_Å": 0.01}, {"state": "the surface after the step", "is": "a minimum", "lengths_Å": {"Si155–O128": 1.58, "H151–O124": 0.97, "O128–H151": 2.33}, "stiff_vibrations_per_cm": [3629], "bonded_neighbours_Å": {"O124": "H151 0.97, Al110 1.81, Al103 1.90", "O128": "Si155 1.58, Al109 1.87, Al100 2.05", "H151": "O124 0.97", "Si155": "F157 1.57, F159 1.58, F158 1.60, O128 1.58"}, "bader_charges_e": {"O124": -1.52, "O128": -1.63, "H151": 0.67, "Si155": 3.27}, "gap_eV": {"r²SCAN+rVV10": 5.33, "HSE06-D3(BJ)": 6.09}, "band_edges_from_the_vacuum_eV": {"r²SCAN+rVV10": {"highest_filled": -6.25, "lowest_empty": -0.92}, "HSE06-D3(BJ)": {"highest_filled": -7.03, "lowest_empty": -0.94}}, "dipole_e_Å": 0.33}, {"state": "the leaving gas", "is": "a molecule of HF", "lengths_Å": {"H144–F156": 0.92}, "stiff_vibrations_per_cm": [4054], "bonded_neighbours_Å": {"H144": "F156 0.92", "F156": "H144 0.92"}, "bader_charges_e": {"H144": 0.75, "F156": -0.75}, "homo_lumo_gap_eV": {"r²SCAN+rVV10": 9.72, "HSE06-D3(BJ)": 10.73}}]}, "structures": {"about": "Positions in Å of the reacting groups and the atoms that hold them, with the vacuum along +z. The slab is periodic in its plane, so two bonded atoms may be printed a cell apart. The minima and saddles are r²SCAN+rVV10's.", "the path's start": "Al100 1.71 5.22 11.30; Al103 5.40 8.29 11.39; Al109 3.61 3.07 11.70; Al110 2.69 7.79 11.71; O124 4.23 7.30 12.53; O128 3.41 4.62 12.90; H144 4.34 7.44 13.48; H151 4.13 5.26 12.66; Si155 3.34 4.57 14.62; F156 3.03 6.20 14.80; F157 4.83 4.85 15.20; F158 1.79 4.30 15.06; F159 3.62 2.95 14.81", "saddle 1": "Al100 1.71 5.21 11.34; Al103 5.43 8.27 11.34; Al109 3.61 3.15 11.72; Al110 2.64 7.79 11.69; O124 4.16 7.10 12.57; O128 3.34 4.77 12.81; H144 4.27 7.33 13.50; H151 3.90 5.86 12.61; Si155 3.31 4.67 14.51; F156 2.94 6.28 14.80; F157 4.82 5.01 15.03; F158 1.76 4.35 14.97; F159 3.65 3.07 14.77", "saddle 2": "Al100 1.75 5.19 11.41; Al103 5.42 8.32 11.36; Al109 3.57 3.11 11.73; Al110 2.68 7.78 11.67; O124 4.24 7.28 12.58; O128 3.18 4.57 12.83; H144 3.83 7.11 13.75; H151 4.57 6.36 12.45; Si155 3.29 4.48 14.43; F156 3.29 6.71 14.62; F157 4.71 4.82 15.06; F158 1.92 4.83 15.17; F159 3.33 2.91 14.83", "the path's end": "Al100 1.77 5.18 11.40; Al103 5.41 8.32 11.39; Al109 3.60 3.08 11.70; Al110 2.69 7.79 11.72; O124 4.24 7.35 12.62; O128 3.18 4.56 12.74; H144 4.48 7.89 14.02; H151 4.55 6.42 12.61; Si155 3.30 4.52 14.32; F156 4.64 8.39 14.85; F157 4.59 5.19 14.91; F158 2.08 5.31 14.97; F159 3.22 3.08 14.98"}, "notes_on_the_results": {"doubts": ["Off the path, the search met a minimum at -0.99 eV in r²SCAN+rVV10, in which bonds have already changed (O128–H151 parted). So there may be an easier way, and no value counts from it."]}, "run_times": ["search for the step's paths with the learned potential PET-MAD and D3(BJ) (159 atoms): 10,869 s on 16 vCPUs (AMD EPYC).", "first guesses at the step's saddles with the learned potential PET-MAD and D3(BJ) (159 atoms): 752 s on 16 vCPUs (AMD EPYC).", "searches for saddles and their ends with a learned potential, and not DFT, 3 runs (159 atoms): 33 to 382 s each on one shared H100.", "turning groups about their bonds, with no energies: 4 s on 4 vCPUs (AMD EPYC).", "relaxations with a learned potential, and not DFT, 2 runs (157 to 159 atoms): 31 to 50 s each on one shared H100.", "checks of the proposed structures with the learned potential PET-MAD and D3(BJ), 2 runs (159 atoms): 62 to 246 s each on 8 vCPUs (AMD EPYC).", "r²SCAN+rVV10 relaxation in VASP, with the learned potential PET-MAD choosing the steps, 10 runs (154 to 159 atoms): 337 to 846 s each on 32 vCPUs (AMD EPYC, Intel Xeon).", "r²SCAN+rVV10 single point in VASP, after a rough start in RPBE, 15 runs (154 to 159 atoms): 313 to 926 s each on 32 vCPUs (AMD EPYC, Intel Xeon).", "r²SCAN+rVV10 relaxation of a molecule in VASP, with the learned potential PET-MAD choosing the steps, 2 runs (2 to 5 atoms): 43 to 172 s each on 8 vCPUs (AMD EPYC).", "r²SCAN+rVV10 single point of a molecule in VASP, after a rough start in RPBE, 2 runs (2 to 5 atoms): 107 to 143 s each on 8 vCPUs (AMD EPYC).", "r²SCAN+rVV10 search for saddles and their ends in VASP, with the learned potential PET-MAD choosing the steps, 2 runs (159 atoms): 4,971 to 10,552 s each on 32 vCPUs (AMD EPYC, Intel Xeon).", "search for the lowest product with the learned potential PET-MAD and D3(BJ) (159 atoms): 669 s on 16 vCPUs (AMD EPYC).", "rev-vdW-DF2 single point in VASP, after a rough start in RPBE, 8 runs (154 to 159 atoms): 250 to 347 s each on 16 vCPUs (AMD EPYC, Intel Xeon).", "RPBE single point in VASP, after a rough start in RPBE, 8 runs (154 to 159 atoms): 199 to 286 s each on 16 vCPUs (AMD EPYC, Intel Xeon).", "HSE06-D3(BJ) single point in VASP, after a rough start in RPBE, 8 runs (154 to 159 atoms): 645 to 1,330 s each on 32 vCPUs (AMD EPYC, Intel Xeon).", "rev-vdW-DF2 single point of a molecule in VASP, after a rough start in RPBE, 2 runs (2 to 5 atoms): 42 to 48 s each on 8 vCPUs (AMD EPYC).", "RPBE single point of a molecule in VASP, after a rough start in RPBE, 2 runs (2 to 5 atoms): 14 to 39 s each on 8 vCPUs (AMD EPYC).", "HSE06-D3(BJ) single point of a molecule in VASP, after a rough start in RPBE, 2 runs (2 to 5 atoms): 39 to 53 s each on 8 vCPUs (AMD EPYC).", "r²SCAN+rVV10 force constants by finite differences in VASP, 7 runs (154 to 159 atoms): 6,744 to 11,244 s each on 32 vCPUs (AMD EPYC, Intel Xeon).", "r²SCAN+rVV10 force constants by finite differences in VASP, 2 runs (2 to 5 atoms): 389 to 927 s each on 8 vCPUs (AMD EPYC)."]}